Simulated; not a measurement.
{"series": "H that leaves one passivated site, to end in a nearby bond (at H187, a dangling bond on C, backed by three Si) in a stack of SiO₂ on the polar faces of 4H-SiC, by the charge", "what_changes": "the charge", "about": "These values are gathered from the members' own records, and the series may have further members that aren't given here. A pair of members is compared in the methods that have both. The methods disagree on it if two put it in opposite orders, each by more than any stated margin, and it's otherwise too close to tell if one is within that margin. Signs are counted likewise. A percentage is null where the mean size is within the margin. Agreement between methods doesn't show that they're right.", "quantities": [{"quantity": "the reverse barrier, in eV", "methods_and_checks": [{"for": ["no added charge"], "about": "Plane-wave PAW DFT, with waves that fade out about a cutoff of 510 eV and end at 561, the one k-point (¼, ¼, ¼) and 0.01 eV of Gaussian smearing. A learned potential proposed each route, and r²SCAN and HSE06 each relaxed its ends and its elastic band, unless a member's note says otherwise. The other hybrids are single points on HSE06's path, and the other functionals on r²SCAN's. Each member has its own lowest route, so the partner atoms can differ, as well as what the series changes. A route has a start and an end. Each is this route's own local minimum, with the reactants or the products side by side, and their lowest form can lie well under it. Against 10 measured activation energies of H₂'s reaction with dangling bonds and of the H's loss, with zero-point terms, HSE06 was 0.35 eV off on average (16% of their size). That missed our marks, but beat predicting no change between like cases. The others' mean misses were: HISS 0.36 eV (17%), r²SCAN 0.39 eV (18%). At the Si and Ge of a channel, its barriers counted from H₂ in the gas were on average 0.33 eV too low (21%), and its energies to free an H atom 0.48 eV too high (18%). Some of the measured barriers count from H₂ dissolved in the oxide, which could move that first error by 0.1 eV (6%) either way. Those are all in Si, SiGe, SiC or SiO₂, and no other material's, passivant's or step's energy was checked."}, {"for": ["+1"], "about": "Plane-wave PAW DFT, with waves that fade out about a cutoff of 510 eV and end at 561, the one k-point (¼, ¼, ¼) and 0.01 eV of Gaussian smearing. A learned potential proposed each route, and r²SCAN and HSE06 each relaxed its ends and its elastic band, unless a member's note says otherwise. The other hybrids are single points on HSE06's path, and the other functionals on r²SCAN's. Each member has its own lowest route, so the partner atoms can differ, as well as what the series changes. A route has a start and an end. Each is this route's own local minimum, with the reactants or the products side by side, and their lowest form can lie well under it. Against 10 measured activation energies of H₂'s reaction with dangling bonds and of the H's loss, with zero-point terms, HSE06 was 0.35 eV off on average (16% of their size). That missed our marks, but beat predicting no change between like cases. The others' mean misses were: HISS 0.36 eV (17%), r²SCAN 0.39 eV (18%). At the Si and Ge of a channel, its barriers counted from H₂ in the gas were on average 0.33 eV too low (21%), and its energies to free an H atom 0.48 eV too high (18%). Some of the measured barriers count from H₂ dissolved in the oxide, which could move that first error by 0.1 eV (6%) either way. Those are all in Si, SiGe, SiC or SiO₂, and no other material's, passivant's or step's energy was checked. For SiO₂ on the polar faces of 4H-SiC, the HSE06 barrier for holes from 4H-SiC into amorphous SiO₂, at its (0001) face, is 0.64 eV (23%) under the median of 4 laboratories' measurements, which span 1.1 eV. For SiO₂ on the polar faces of 4H-SiC, the HSE06 barrier for electrons from the valence edge of 4H-SiC into amorphous SiO₂, at its (0001) face, is 0.72 eV (12%) under one laboratory's measurement."}], "members": [{"member": "no added charge", "note": "It breaks C2–H283. It forms C13–H283 and Si17–H283.", "HSE06": 0.32, "HISS": 0.43, "r²SCAN": 0.29, "RPBE": 0.25}, {"member": "+1", "note": "It breaks C2–H283. It forms C13–H283. In HSE06 and r²SCAN H283 ends on C13 alone, and not midway in a bond.", "HSE06": 1.03, "HISS": 1.22, "r²SCAN": 0.94}], "agreement": {"margin": 0.05, "all methods": {"on_each_member's_sign": {"agree": 2, "disagree": 0}, "on_each_pair's_order": {"agree": 1, "disagree": 0}}, "HISS against HSE06": {"on_each_member's_sign": {"agree": 2, "disagree": 0}, "on_each_pair's_order": {"agree": 1, "disagree": 0}, "mean_difference": 0.15, "mean_absolute_difference_as_percent_of_the_mean_size": 22.2, "mean_absolute_difference_in_changes_between_members_as_percent_of_their_mean_size": 11.3}, "r²SCAN against HSE06": {"on_each_member's_sign": {"agree": 2, "disagree": 0}, "on_each_pair's_order": {"agree": 1, "disagree": 0}, "mean_difference": -0.06, "mean_absolute_difference_as_percent_of_the_mean_size": 8.9, "mean_absolute_difference_in_changes_between_members_as_percent_of_their_mean_size": 8.5}}}, {"quantity": "the top's height over the separated reactants, with the site neutral, any molecule in the gas and any carrier at the band edge of 4H-SiC, in eV", "methods_and_checks": [{"for": ["no added charge"], "about": "Plane-wave PAW DFT, with waves that fade out about a cutoff of 510 eV and end at 561, the one k-point (¼, ¼, ¼) and 0.01 eV of Gaussian smearing. A learned potential proposed each route, and r²SCAN and HSE06 each relaxed its ends and its elastic band, unless a member's note says otherwise. The other hybrids are single points on HSE06's path, and the other functionals on r²SCAN's. Each member has its own lowest route, so the partner atoms can differ, as well as what the series changes. A route has a start and an end. Each is this route's own local minimum, with the reactants or the products side by side, and their lowest form can lie well under it. Against 10 measured activation energies of H₂'s reaction with dangling bonds and of the H's loss, with zero-point terms, HSE06 was 0.35 eV off on average (16% of their size). That missed our marks, but beat predicting no change between like cases. The others' mean misses were: HISS 0.36 eV (17%), r²SCAN 0.39 eV (18%). At the Si and Ge of a channel, its barriers counted from H₂ in the gas were on average 0.33 eV too low (21%), and its energies to free an H atom 0.48 eV too high (18%). Some of the measured barriers count from H₂ dissolved in the oxide, which could move that first error by 0.1 eV (6%) either way. Those are all in Si, SiGe, SiC or SiO₂, and no other material's, passivant's or step's energy was checked."}, {"for": ["+1"], "about": "Plane-wave PAW DFT, with waves that fade out about a cutoff of 510 eV and end at 561, the one k-point (¼, ¼, ¼) and 0.01 eV of Gaussian smearing. A learned potential proposed each route, and r²SCAN and HSE06 each relaxed its ends and its elastic band, unless a member's note says otherwise. The other hybrids are single points on HSE06's path, and the other functionals on r²SCAN's. Each member has its own lowest route, so the partner atoms can differ, as well as what the series changes. A route has a start and an end. Each is this route's own local minimum, with the reactants or the products side by side, and their lowest form can lie well under it. Against 10 measured activation energies of H₂'s reaction with dangling bonds and of the H's loss, with zero-point terms, HSE06 was 0.35 eV off on average (16% of their size). That missed our marks, but beat predicting no change between like cases. The others' mean misses were: HISS 0.36 eV (17%), r²SCAN 0.39 eV (18%). At the Si and Ge of a channel, its barriers counted from H₂ in the gas were on average 0.33 eV too low (21%), and its energies to free an H atom 0.48 eV too high (18%). Some of the measured barriers count from H₂ dissolved in the oxide, which could move that first error by 0.1 eV (6%) either way. Those are all in Si, SiGe, SiC or SiO₂, and no other material's, passivant's or step's energy was checked. For SiO₂ on the polar faces of 4H-SiC, the HSE06 barrier for holes from 4H-SiC into amorphous SiO₂, at its (0001) face, is 0.64 eV (23%) under the median of 4 laboratories' measurements, which span 1.1 eV. For SiO₂ on the polar faces of 4H-SiC, the HSE06 barrier for electrons from the valence edge of 4H-SiC into amorphous SiO₂, at its (0001) face, is 0.72 eV (12%) under one laboratory's measurement."}], "members": [{"member": "no added charge", "note": "It breaks C2–H283. It forms C13–H283 and Si17–H283.", "HSE06": 3.6, "HISS": 3.85, "r²SCAN": 3.51, "RPBE": 3.38}, {"member": "+1", "note": "It breaks C2–H283. It forms C13–H283. In HSE06 and r²SCAN H283 ends on C13 alone, and not midway in a bond.", "HSE06": 3.19, "HISS": 3.15, "r²SCAN": 3.41}], "agreement": {"margin": 0.05, "all methods": {"on_each_member's_sign": {"agree": 2, "disagree": 0}, "on_each_pair's_order": {"agree": 1, "disagree": 0}}, "HISS against HSE06": {"on_each_member's_sign": {"agree": 2, "disagree": 0}, "on_each_pair's_order": {"agree": 1, "disagree": 0}, "mean_difference": 0.105, "mean_absolute_difference_as_percent_of_the_mean_size": 4.3, "mean_absolute_difference_in_changes_between_members_as_percent_of_their_mean_size": 70.7}, "r²SCAN against HSE06": {"on_each_member's_sign": {"agree": 2, "disagree": 0}, "on_each_pair's_order": {"agree": 1, "disagree": 0}, "mean_difference": 0.065, "mean_absolute_difference_as_percent_of_the_mean_size": 4.6, "mean_absolute_difference_in_changes_between_members_as_percent_of_their_mean_size": 75.6}}}]}